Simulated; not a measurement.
{"material": "amorphous Ti₇₅Ta₂₅ oxide", "nominal_atomic_percent": {"O": 68.0, "Ta": 8.0, "Ti": 24.0}, "how_its_cells_were_made": "The learned potential PET-MAD-S 1.6 cooled 6 melts of about 100 atoms (starting temperature 3600 to 4300 K) at 79 to 94 K/ps, with its pressure corrected to DFT's, to 45% of their starting temperature, and then to 300 K in a few ps. VASP, in r²SCAN+rVV10 without spin, then relaxed each glass's atoms and volume at 0 K. Springs kept the hot anions from pairing. So fast a quench leaves more disorder than a real glass has, and the composition may really crystallise or unmix.", "cell": "Number 5 of 6. One cell's values scatter about the glass's.", "atoms_in_the_cell": {"O": 68, "Ta": 8, "Ti": 24}, "structure": {"method": "A learned potential's quench, last relaxed in r²SCAN+rVV10 by our DFT code.", "cubic_cell_side_angstrom": 10.591, "positions_angstrom": {"O": [[3.18, 3.76, 2.37], [1.5, 8.54, 4.66], [1.81, 10.54, 1.73], [3.86, 5.6, 6.86], [6.51, 3.63, 4.78], [0.27, 4.53, 7.44], [7.49, 0.25, 6.41], [6.75, 2.63, 9.59], [8.05, 5.57, 3.55], [4.71, 6.05, 0.12], [4.32, 0.73, 1.05], [9.98, 9.81, 7.19], [5.46, 1.82, 6.02], [5.55, 4.72, 8.45], [5.99, 10.03, 8.85], [5.6, 5.31, 2.55], [8.12, 1.68, 4.03], [7.13, 3.45, 7.11], [10.55, 10.47, 10.59], [9.39, 5.85, 5.47], [3.0, 8.35, 7.02], [2.12, 5.51, 4.5], [8.98, 1.96, 1.35], [5.34, 8.97, 6.11], [0.81, 2.27, 1.36], [2.29, 1.03, 10.18], [6.47, 10.1, 3.23], [0.23, 0.2, 3.53], [1.91, 2.69, 5.73], [9.32, 2.41, 6.24], [10.09, 6.46, 9.83], [3.9, 3.04, 7.37], [1.35, 9.61, 8.6], [3.97, 0.16, 4.77], [5.42, 1.8, 3.09], [3.46, 9.14, 3.03], [0.46, 6.64, 2.84], [6.94, 3.25, 1.99], [1.48, 8.12, 0.58], [6.22, 6.06, 5.82], [5.06, 7.47, 8.2], [9.32, 3.2, 9.77], [4.0, 7.4, 4.57], [6.33, 7.74, 3.67], [8.82, 8.08, 3.83], [3.23, 6.48, 2.08], [3.66, 0.35, 7.65], [0.66, 1.78, 8.18], [8.66, 10.29, 2.14], [1.05, 4.95, 0.8], [1.77, 0.17, 5.8], [2.59, 5.72, 9.47], [8.27, 5.79, 8.22], [8.07, 8.39, 9.08], [0.32, 3.83, 3.86], [3.76, 9.33, 9.8], [0.41, 7.37, 7.04], [4.04, 3.72, 4.83], [6.88, 0.59, 0.59], [7.49, 5.15, 10.5], [7.12, 6.96, 1.36], [5.57, 8.71, 1.16], [8.05, 8.03, 6.38], [2.5, 1.7, 3.35], [8.62, 0.54, 8.83], [9.36, 4.77, 1.79], [3.38, 3.32, 0.04], [9.23, 7.91, 1.09]], "Ta": [[7.18, 1.27, 2.47], [7.76, 8.59, 2.47], [2.93, 5.03, 0.64], [7.48, 2.01, 5.79], [2.13, 10.38, 3.79], [1.31, 8.97, 6.66], [2.83, 1.85, 1.26], [3.54, 1.5, 6.26]], "Ti": [[10.39, 0.56, 1.8], [5.33, 10.13, 0.07], [8.15, 9.47, 7.47], [4.58, 9.36, 7.98], [0.23, 6.96, 0.89], [5.11, 6.92, 1.66], [4.19, 5.94, 8.66], [0.35, 2.85, 6.79], [10.2, 3.53, 0.72], [8.1, 1.68, 10.14], [4.97, 9.25, 4.19], [7.26, 4.26, 8.84], [8.34, 6.94, 10.06], [9.98, 5.36, 3.67], [5.31, 3.58, 3.42], [10.49, 0.25, 8.75], [5.23, 3.93, 6.51], [9.86, 5.99, 7.28], [2.31, 7.04, 3.71], [7.4, 5.0, 1.82], [2.02, 9.83, 10.39], [4.76, 7.09, 6.19], [7.68, 6.88, 4.96], [2.21, 3.62, 4.07]]}}, "density": {"method": "The volume that VASP's r²SCAN+rVV10 gave after the learned potential's quench.", "known_error": "It was 4% from the measured density (root mean square) in 45 oxide glasses and dense films.", "g_per_cm3": 5.15}, "thermal_conductivity": {"method": "Calculated by the harmonic theory of Allen and Feldman, in r²SCAN+rVV10 without spin, by our plane-wave PAW DFT code. That relaxed the cell's atoms again at its volume, to 0.003 eV/Å, and found its force constants by perturbation theory, at 500 eV and Γ. They were interpolated to 4×4×4 wavevectors, with the long-ranged forces of the Born charges. A mode's diffusivity sums its couplings to the others by the heat flux, and we gave that sum's delta function a Gaussian's standard deviation of 1.2 meV, which is four spacings of the lower half of the modes. The modes have Bose–Einstein statistics, and the structure is frozen at every temperature. Anharmonicity, the long free paths of sound waves, any electrons' heat and a film's interfaces are left out.", "known_error": "It usually reads low, and it failed its check on films. For about 55 bulk oxide glasses at room temperature, it gave a median 0.8 of the measured value, and 0.65 to 1.1 for eight in ten. About a quarter of those were measured as diffusivities, which we multiplied by our own heat capacities. For 19 oxide and nitride films the median was 0.8 too, but that range was 0.5 to 1.6, and it predicted the changes between one laboratory's films no better than assuming none. In–Zn and In–Ga–Zn oxides read 0.45 to 0.75, and no oxide of Hf or Zr could be checked. Other temperatures are nearly unchecked, and the cold values can be much lower still, as Si₃N₄'s was at 100 K.", "cautions": ["Some of these results are doubtful; see the notes after them."], "at_300_k_w_per_m_k": 1.02, "along_x_y_and_z_at_300_k_w_per_m_k": [0.997, 1.06, 1.01], "by_temperature_w_per_m_k": {"100 K": 0.469, "150 K": 0.676, "200 K": 0.829, "250 K": 0.941, "300 K": 1.02, "400 K": 1.13, "500 K": 1.19, "600 K": 1.23}, "notes_on_the_results": {"cautions": ["In this cell, some interpolated modes away from Γ are imaginary, and are left out."]}}, "dielectric_response": {"method": "Perturbation theory in r²SCAN+rVV10 by our DFT code, on a shifted 2×2×2 mesh, with the ions' part from the harmonic modes at Γ. One soft mode can dominate that part in a cell.", "known_error": "These weren't themselves checked against measurements. In 356 oxide cells both constants were a median 2% above those of a method in VASP, whose static constant erred by about 25% against measured oxides. That one was 1.6 to 1.8 times too high for five of nine films with much La or Zr, and only 0.4 to 0.6 of the four highest measured constants, those of Nb₂O₅, SrTa₂O₆, LaLuO₃ and a bismuth borate.", "electronic_dielectric_constant": 5.26, "static_dielectric_constant": 27.7, "mean_born_charges_e": {"O": -2.6, "Ta": 6.49, "Ti": 5.21}}, "run_times": ["r²SCAN+rVV10 relaxation, perturbation theory with a field and Allen–Feldman sums in our DFT code (100 atoms): 540 s on 16 vCPUs (AMD EPYC)."]}